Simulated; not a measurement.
{"formula": "TlInI2", "space_group": "Amm2", "property": "effective masses", "method": {"name": "r²SCAN+rVV10 without spin–orbit coupling or phonons, as the bare bands' conductivity masses, averaged over each edge's carriers at 300 K", "program": "Our DFT code and BoltzTraP2 26.3.1", "known_error": "Without spin–orbit coupling, masses in compounds of Tl, Pb, Bi, Po or At can be far off, and in our tests on two lead chalcogenides were about four times the measured ones or more."}, "notes": ["A carrier's mass is the harmonic mean over directions.", "The distance to the next band is the least at one k-point, among the states within 0.1 eV of the edge.", "Spin–orbit coupling on its heavy atoms can change the masses markedly.", "Coordinates of k are in the reciprocal axes of the conventional cell.", "The remaining notes are on the crystal's structure and ground state.", "Without spin–orbit coupling, the gap in r²SCAN+rVV10 of a halide of Tl or Pb is typically about 10% too narrow.", "With spin–orbit coupling a gap in r²SCAN+rVV10 is usually too narrow, so it needn't be nearer the real one than the gap without."], "values": {"electron_mass_mₑ": 0.27, "electron_masses_by_direction_mₑ": {"along a": 0.2, "along b": 0.24, "along c": 0.46}, "electron_density_of_states_mass_mₑ": 0.43, "effective_density_of_conduction_states_at_300_K_per_cm3": 7.2e+18, "conduction_bottom_at": "near k = (0.36, 0, 1)", "distance_to_the_next_conduction_band_eV": 0.73, "hole_mass_mₑ": 0.58, "hole_masses_by_direction_mₑ": {"along a": 0.45, "along b": 0.62, "along c": 0.72}, "hole_density_of_states_mass_mₑ": 0.88, "effective_density_of_valence_states_at_300_K_per_cm3": 2.1e+19, "valence_top_at": "near k = (0.36, 0, 1)", "distance_to_the_next_valence_band_eV": 0.88}, "structure": {"cell": {"a": 4.897, "b": 4.741, "c": 12.842}, "sites": [["Tl", "2a", 0, 0, 0], ["In", "2b", 0.5, 0, 0.2032], ["I", "2a", 0, 0, 0.7331], ["I", "2b", 0.5, 0, 0.445]], "relaxed_in": "r²SCAN+rVV10", "starting_structure": "a guess, made by putting other elements into another crystal's structure, and relaxing or resizing it with learned potentials"}, "ground_state": {"method": "r²SCAN+rVV10", "program": "our DFT code", "energy_above_hull_meV_per_atom": 0, "magnetic_order": "none"}, "notes_on_the_results": {"notes": ["The remaining notes are on the crystal's structure and ground state.", "An estimate puts this formula's other structure higher. It rests on a stored DFT result in VASP's r²SCAN+rVV10, shifted by a fit to the scale of our DFT code's r²SCAN+rVV10. Only the shift depends on a structure that a learned potential relaxed."]}, "run_times": {"this_property": ["Our DFT code, r²SCAN+rVV10 single point with band energies, 3 runs (4 atoms, 75 k-points): from 6 s (bands at 1 k-point) to 13 s (bands at 80 k-points) on 4 vCPUs (Intel Xeon), summing to 26 s.", "Our DFT code, r²SCAN+rVV10 single point with band energies, 4 runs (4 atoms, 75 k-points): from 6 s (bands at 261 k-points) to 8 s (bands at 272 k-points) on 16 vCPUs, summing to 27 s.", "BoltzTraP2, band interpolation and Boltzmann transport (4 atoms, 3 bands, 602 irreducible k-points): 30 s on 4 vCPUs (Intel Xeon).", "Together these used 11 vCPU-minutes."]}}